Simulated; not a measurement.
{"formula": "Cs3RbAg2As2", "space_group": "Pm", "property": "effective masses", "method": {"name": "r²SCAN+rVV10 without spin–orbit coupling or phonons, as the bare bands' conductivity masses, averaged over each edge's carriers at 300 K", "program": "The DFT code and BoltzTraP2 26.3.1", "known_error": "In our tests against HSE06 with spin–orbit coupling, r²SCAN's mean masses were 8% off for the electrons of 12 semiconductors and 13% off for the holes of nine, which were mostly too light."}, "notes": ["A carrier's mass is the harmonic mean over directions.", "The distance to the next band is the least at one k-point, among the states within 0.1 eV of the edge.", "Coordinates of k are in the reciprocal axes of the conventional cell.", "The remaining notes are on the crystal's structure and ground state.", "The gap in r²SCAN+rVV10 is typically 20 to 30% too narrow, by our tests."], "caution": "Some of these results are doubtful; see the notes after them.", "structure": {"cell": {"a": 6.64, "b": 6.289, "c": 6.959, "beta": 106.84}, "sites": [["Cs", "1a", 0, 0, 0], ["Cs", "1a", 0.352, 0, 0.6657], ["Cs", "1b", 0.0766, 0.5, 0.3624], ["Rb", "1b", 0.7303, 0.5, 0.6927], ["Ag", "2c", 0.5393, 0.2489, 0.1854], ["As", "1a", 0.7804, 0, 0.4351], ["As", "1b", 0.3092, 0.5, 0.9301]], "relaxed_in": "r²SCAN+rVV10", "starting_structure": "a calculated one from the Open Quantum Materials Database"}, "values": {"electron_mass_mₑ": 0.42, "electron_masses_by_direction_mₑ": {"along b": 0.32, "at 15° from the normal to the bc plane": 0.48, "at 15° from c": 0.53}, "electron_density_of_states_mass_mₑ": 0.51, "effective_density_of_conduction_states_at_300_K_per_cm3": 9e+18, "conduction_bottom_at": "zone-boundary point k = (0, 0, 0.5)", "distance_to_the_next_conduction_band_eV": 0.33, "hole_mass_mₑ": 2.1, "hole_masses_by_direction_mₑ": {"at 5° from [10−1]": 1.2, "at 2° from [101]": 2.8, "along b": 3.5}, "hole_density_of_states_mass_mₑ": 2.0, "effective_density_of_valence_states_at_300_K_per_cm3": 6.9e+19, "valence_top_at": "Γ", "distance_to_the_next_valence_band_eV": 0.39}, "ground_state": {"method": "r²SCAN+rVV10", "program": "dft", "energy_above_hull_meV_per_atom": 4, "magnetic_order": "none"}, "notes_on_the_results": {"notes": ["HSE06 puts the conduction bottom at Γ, so the electrons' masses may differ from these."]}, "run_times": {"this_property": ["r²SCAN+rVV10 single point with band energies, 6 runs (8 atoms, 36 k-points): from 10 s (bands at 63 k-points) to 44 s (bands at 254 k-points) on 16 vCPUs (Intel Xeon), summing to 2.6 min.", "BoltzTraP2, band interpolation and Boltzmann transport (8 atoms, 6 bands, 690 irreducible k-points): 26 s on 4 vCPUs (Intel Xeon).", "Together these used 43 vCPU-minutes."]}}